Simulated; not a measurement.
{"formula": "CaIrIn2Ga2", "space_group": "Pmma", "property": "Mössbauer parameters", "of": {"nucleus": "193Ir"}, "method": {"name": "r²SCAN", "program": "dft", "known_error": "These runs use's own PAW data, which differ from the ground state's."}, "notes": ["Spin–orbit coupling is left out, which can move the gradients at and beside Ir and In. In our tests it moved some heavy elements' by next to nothing, and Bi's in Bi₂Se₃ by over half."], "structure": {"cell": {"a": 8.328, "b": 4.146, "c": 7.167}, "sites": [["Ca", "2e", 0.25, 0, 0.3876], ["Ir", "2e", 0.25, 0, 0.8351], ["In", "4j", 0.0568, 0.5, 0.6963], ["Ga", "2a", 0, 0, 0], ["Ga", "2f", 0.25, 0.5, 0.0653]], "relaxed_in": "r²SCAN", "starting_structure": "a calculated one from the Open Quantum Materials Database"}, "values": {"sites": {"Ir": {"isomer_shift_mm_per_s": -0.14, "quadrupole_splitting_mm_per_s": 0.48, "Vzz_1e21_V_per_m2": 3.08, "asymmetry": 0.17, "Vzz_axis": "along b"}}}, "ground_state": {"method": "r²SCAN", "program": "dft", "energy_above_hull_meV_per_atom": 3, "magnetic_order": "none"}, "notes_on_the_results": {"notes": ["The parameters are for atoms at rest. Velocities are for the γ ray of 73 keV. The splitting has the sign of eQVzz, for the ground level's tabulated quadrupole moment Q of +751 mb (Stone, IAEA, INDC(NDS)-0833, 2021).", "At Ir, a coarser mesh of k-points changes the quadrupole splitting by 0.05 mm/s.", "By Löwdin's projections in the DFT code, Ir's d orbitals hold 8.15 electrons, and dxy + dx²−y² − (dxz + dyz)/2 − dz² is −0.05, with z along the axis of Vzz. These counts move charge from anions to cations, so they compare only between sites with like neighbours, and to about 0.03 electron. A positive imbalance makes Vzz more positive, but uneven p orbitals, which aren't counted, often outweigh it.", "The isomer shift is against Ir metal, from the density at the nucleus by a straight line that is fitted to the measured shifts of 7 sites. So few sites make the known error itself unsure, and five of them are complex ions, which we calculated in salts of our own choice."]}, "run_times": {"this_property": ["r²SCAN single point with electric field gradients (12 atoms, 756 k-points): 56 s on 4 vCPUs (Intel Xeon).", "r²SCAN single point with electric field gradients on a coarser k-mesh as a check (12 atoms, 360 k-points): 57 s on 4 vCPUs (Intel Xeon).", "r²SCAN single point (12 atoms, 360 k-points): 20 s on 16 vCPUs (AMD EPYC).", "Together these used 13 vCPU-minutes."]}}